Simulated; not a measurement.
{"series": "recombinative desorption, as the crystal changes (reaction: CH₃* + H* → CH₄(g); face: (10-10); cover of the other sites: none; site: two bonded surface atoms)", "what_changes": "the crystal", "about": "These values are gathered from the members' own records, and the series may have further members that aren't given here. A pair of members is compared in the methods that have both. The methods disagree on it if two put it in opposite orders, each by more than any stated margin, and it's otherwise too close to tell if one is within that margin. Signs are counted likewise. A percentage is null where the mean size is within the margin. Agreement between methods doesn't show that they're right.", "quantities": [{"quantity": "the barrier from the lowest earlier minimum on the surface to the saddle, in eV", "methods_and_checks": ["Plane-wave PAW DFT on slabs in the DFT code, with no zero-point terms. A learned potential proposed the structures, r²SCAN+rVV10 converged them, and any other method is a single point on those. This sort of step missed our check against measurements. Against 6 measured barriers to the desorption of H₂ from Si, Ge and diamond, and of HCl and HBr from Ge, with zero-point terms added and the lowest of our mechanisms for each, r²SCAN+rVV10 was off by 0.33 eV on average (15% of their mean size), and too high in 4. On the same structures the error was 0.34 eV (15%) in HSE06-D3(BJ), 0.43 eV (19%) in rev-vdW-DF2, 0.49 eV (21%) in RPBE. Of 8 differences over 0.3 eV between those cases, r²SCAN+rVV10 had the right sign in 8, and was off by 0.63 eV (39%) on average. Most of the references rest on desorption peaks with an assumed prefactor, and are uncertain by about 15%. The largest misses, on diamond, are each for one mechanism. RPBE has no dispersion term, so can put a state that dispersion binds, as it does a large adsorbed molecule, far too high. The methods' agreement is therefore also counted without it."], "members": [{"member": "Al₀.₂₅Ga₀.₇₅N, at two bonded surface atoms (Ga–CH₃ and N–H)", "r²SCAN+rVV10": 2.4, "HSE06-D3(BJ)": 2.46, "rev-vdW-DF2": 2.34, "RPBE": 2.37, "ωB97M-V": 2.61}, {"member": "Al₀.₅Ga₀.₅N, at two bonded surface atoms (Ga–CH₃ and N–H)", "r²SCAN+rVV10": 2.36, "HSE06-D3(BJ)": 2.42, "rev-vdW-DF2": 2.3, "RPBE": 2.34, "ωB97M-V": 2.57}, {"member": "GaN, at two bonded surface atoms (Ga–CH₃ and N–H)", "r²SCAN+rVV10": 2.39, "HSE06-D3(BJ)": 2.45, "rev-vdW-DF2": 2.33, "RPBE": 2.36, "ωB97M-V": 2.61}, {"member": "InN, at two bonded surface atoms (In–CH₃ and N–H)", "r²SCAN+rVV10": 2.36, "HSE06-D3(BJ)": 2.44, "rev-vdW-DF2": 2.29, "RPBE": 2.33}, {"member": "In₀.₂₅Ga₀.₇₅N, at two bonded surface atoms (Ga–CH₃ and N–H)", "r²SCAN+rVV10": 2.35, "HSE06-D3(BJ)": 2.41, "rev-vdW-DF2": 2.3, "RPBE": 2.33, "ωB97M-V": 2.58}], "agreement": {"margin": 0.03, "all methods but RPBE": {"on_each_member's_sign": {"agree": 5, "disagree": 0}, "on_each_pair's_order": {"agree": 1, "disagree": 0, "too_close_to_tell": 9}}, "all methods": {"on_each_member's_sign": {"agree": 5, "disagree": 0}, "on_each_pair's_order": {"agree": 0, "disagree": 0, "too_close_to_tell": 10}}, "HSE06-D3(BJ) against r²SCAN+rVV10": {"on_each_member's_sign": {"agree": 5, "disagree": 0}, "on_each_pair's_order": {"agree": 3, "disagree": 0, "too_close_to_tell": 7}, "mean_difference": 0.064, "mean_absolute_difference_as_percent_of_the_mean_size": 2.7, "mean_absolute_difference_in_changes_between_members_as_percent_of_their_mean_size": null}, "rev-vdW-DF2 against r²SCAN+rVV10": {"on_each_member's_sign": {"agree": 5, "disagree": 0}, "on_each_pair's_order": {"agree": 3, "disagree": 0, "too_close_to_tell": 7}, "mean_difference": -0.06, "mean_absolute_difference_as_percent_of_the_mean_size": 2.5, "mean_absolute_difference_in_changes_between_members_as_percent_of_their_mean_size": null}, "ωB97M-V against r²SCAN+rVV10": {"on_each_member's_sign": {"agree": 4, "disagree": 0}, "on_each_pair's_order": {"agree": 1, "disagree": 0, "too_close_to_tell": 5}, "mean_difference": 0.217, "mean_absolute_difference_as_percent_of_the_mean_size": 9.2, "mean_absolute_difference_in_changes_between_members_as_percent_of_their_mean_size": null}, "RPBE against r²SCAN+rVV10": {"on_each_member's_sign": {"agree": 5, "disagree": 0}, "on_each_pair's_order": {"agree": 2, "disagree": 0, "too_close_to_tell": 8}, "mean_difference": -0.026, "mean_absolute_difference_as_percent_of_the_mean_size": 1.1, "mean_absolute_difference_in_changes_between_members_as_percent_of_their_mean_size": null}}}, {"quantity": "the largest rise on the whole way from the reactants to the products, any desorption included, in eV", "methods_and_checks": ["Plane-wave PAW DFT on slabs in the DFT code, with no zero-point terms. A learned potential proposed the structures, r²SCAN+rVV10 converged them, and any other method is a single point on those. This sort of step missed our check against measurements. Against 6 measured barriers to the desorption of H₂ from Si, Ge and diamond, and of HCl and HBr from Ge, with zero-point terms added and the lowest of our mechanisms for each, r²SCAN+rVV10 was off by 0.33 eV on average (15% of their mean size), and too high in 4. On the same structures the error was 0.34 eV (15%) in HSE06-D3(BJ), 0.43 eV (19%) in rev-vdW-DF2, 0.49 eV (21%) in RPBE. Of 8 differences over 0.3 eV between those cases, r²SCAN+rVV10 had the right sign in 8, and was off by 0.63 eV (39%) on average. Most of the references rest on desorption peaks with an assumed prefactor, and are uncertain by about 15%. The largest misses, on diamond, are each for one mechanism. RPBE has no dispersion term, so can put a state that dispersion binds, as it does a large adsorbed molecule, far too high. The methods' agreement is therefore also counted without it."], "members": [{"member": "Al₀.₂₅Ga₀.₇₅N, at two bonded surface atoms (Ga–CH₃ and N–H)", "r²SCAN+rVV10": 2.4, "HSE06-D3(BJ)": 2.46, "rev-vdW-DF2": 2.34, "RPBE": 2.37, "ωB97M-V": 2.61}, {"member": "Al₀.₅Ga₀.₅N, at two bonded surface atoms (Ga–CH₃ and N–H)", "r²SCAN+rVV10": 2.36, "HSE06-D3(BJ)": 2.42, "rev-vdW-DF2": 2.3, "RPBE": 2.34, "ωB97M-V": 2.57}, {"member": "GaN, at two bonded surface atoms (Ga–CH₃ and N–H)", "r²SCAN+rVV10": 2.39, "HSE06-D3(BJ)": 2.45, "rev-vdW-DF2": 2.33, "RPBE": 2.36, "ωB97M-V": 2.61}, {"member": "InN, at two bonded surface atoms (In–CH₃ and N–H)", "r²SCAN+rVV10": 2.36, "HSE06-D3(BJ)": 2.44, "rev-vdW-DF2": 2.29, "RPBE": 2.33}, {"member": "In₀.₂₅Ga₀.₇₅N, at two bonded surface atoms (Ga–CH₃ and N–H)", "r²SCAN+rVV10": 2.35, "HSE06-D3(BJ)": 2.41, "rev-vdW-DF2": 2.3, "RPBE": 2.33, "ωB97M-V": 2.58}], "agreement": {"margin": 0.03, "all methods but RPBE": {"on_each_member's_sign": {"agree": 5, "disagree": 0}, "on_each_pair's_order": {"agree": 1, "disagree": 0, "too_close_to_tell": 9}}, "all methods": {"on_each_member's_sign": {"agree": 5, "disagree": 0}, "on_each_pair's_order": {"agree": 0, "disagree": 0, "too_close_to_tell": 10}}, "HSE06-D3(BJ) against r²SCAN+rVV10": {"on_each_member's_sign": {"agree": 5, "disagree": 0}, "on_each_pair's_order": {"agree": 3, "disagree": 0, "too_close_to_tell": 7}, "mean_difference": 0.064, "mean_absolute_difference_as_percent_of_the_mean_size": 2.7, "mean_absolute_difference_in_changes_between_members_as_percent_of_their_mean_size": null}, "rev-vdW-DF2 against r²SCAN+rVV10": {"on_each_member's_sign": {"agree": 5, "disagree": 0}, "on_each_pair's_order": {"agree": 3, "disagree": 0, "too_close_to_tell": 7}, "mean_difference": -0.06, "mean_absolute_difference_as_percent_of_the_mean_size": 2.5, "mean_absolute_difference_in_changes_between_members_as_percent_of_their_mean_size": null}, "ωB97M-V against r²SCAN+rVV10": {"on_each_member's_sign": {"agree": 4, "disagree": 0}, "on_each_pair's_order": {"agree": 1, "disagree": 0, "too_close_to_tell": 5}, "mean_difference": 0.217, "mean_absolute_difference_as_percent_of_the_mean_size": 9.2, "mean_absolute_difference_in_changes_between_members_as_percent_of_their_mean_size": null}, "RPBE against r²SCAN+rVV10": {"on_each_member's_sign": {"agree": 5, "disagree": 0}, "on_each_pair's_order": {"agree": 2, "disagree": 0, "too_close_to_tell": 8}, "mean_difference": -0.026, "mean_absolute_difference_as_percent_of_the_mean_size": 1.1, "mean_absolute_difference_in_changes_between_members_as_percent_of_their_mean_size": null}}}, {"quantity": "the reaction energy, in eV", "methods_and_checks": ["Plane-wave PAW DFT on slabs in the DFT code, with no zero-point terms. A learned potential proposed the structures, r²SCAN+rVV10 converged them, and any other method is a single point on those. This sort of step missed our check against measurements. Against 6 measured barriers to the desorption of H₂ from Si, Ge and diamond, and of HCl and HBr from Ge, with zero-point terms added and the lowest of our mechanisms for each, r²SCAN+rVV10 was off by 0.33 eV on average (15% of their mean size), and too high in 4. On the same structures the error was 0.34 eV (15%) in HSE06-D3(BJ), 0.43 eV (19%) in rev-vdW-DF2, 0.49 eV (21%) in RPBE. Of 8 differences over 0.3 eV between those cases, r²SCAN+rVV10 had the right sign in 8, and was off by 0.63 eV (39%) on average. Most of the references rest on desorption peaks with an assumed prefactor, and are uncertain by about 15%. The largest misses, on diamond, are each for one mechanism. RPBE has no dispersion term, so can put a state that dispersion binds, as it does a large adsorbed molecule, far too high. The methods' agreement is therefore also counted without it."], "members": [{"member": "Al₀.₂₅Ga₀.₇₅N, at two bonded surface atoms (Ga–CH₃ and N–H)", "r²SCAN+rVV10": 1.69, "HSE06-D3(BJ)": 1.77, "rev-vdW-DF2": 1.53, "RPBE": 1.13, "ωB97M-V": 1.77}, {"member": "Al₀.₅Ga₀.₅N, at two bonded surface atoms (Ga–CH₃ and N–H)", "r²SCAN+rVV10": 1.63, "HSE06-D3(BJ)": 1.72, "rev-vdW-DF2": 1.47, "RPBE": 1.1, "ωB97M-V": 1.71}, {"member": "GaN, at two bonded surface atoms (Ga–CH₃ and N–H)", "r²SCAN+rVV10": 1.66, "HSE06-D3(BJ)": 1.75, "rev-vdW-DF2": 1.5, "RPBE": 1.11, "ωB97M-V": 1.75}, {"member": "InN, at two bonded surface atoms (In–CH₃ and N–H)", "r²SCAN+rVV10": 1.6, "HSE06-D3(BJ)": 1.72, "rev-vdW-DF2": 1.42, "RPBE": 1.11}, {"member": "In₀.₂₅Ga₀.₇₅N, at two bonded surface atoms (Ga–CH₃ and N–H)", "r²SCAN+rVV10": 1.59, "HSE06-D3(BJ)": 1.68, "rev-vdW-DF2": 1.44, "RPBE": 1.07, "ωB97M-V": 1.68}], "agreement": {"margin": 0.03, "all methods but RPBE": {"on_each_member's_sign": {"agree": 5, "disagree": 0}, "on_each_pair's_order": {"agree": 4, "disagree": 0, "too_close_to_tell": 6}}, "all methods": {"on_each_member's_sign": {"agree": 5, "disagree": 0}, "on_each_pair's_order": {"agree": 2, "disagree": 0, "too_close_to_tell": 8}}, "HSE06-D3(BJ) against r²SCAN+rVV10": {"on_each_member's_sign": {"agree": 5, "disagree": 0}, "on_each_pair's_order": {"agree": 5, "disagree": 0, "too_close_to_tell": 5}, "mean_difference": 0.094, "mean_absolute_difference_as_percent_of_the_mean_size": 5.8, "mean_absolute_difference_in_changes_between_members_as_percent_of_their_mean_size": 30.8}, "rev-vdW-DF2 against r²SCAN+rVV10": {"on_each_member's_sign": {"agree": 5, "disagree": 0}, "on_each_pair's_order": {"agree": 5, "disagree": 0, "too_close_to_tell": 5}, "mean_difference": -0.162, "mean_absolute_difference_as_percent_of_the_mean_size": 9.9, "mean_absolute_difference_in_changes_between_members_as_percent_of_their_mean_size": 23.1}, "ωB97M-V against r²SCAN+rVV10": {"on_each_member's_sign": {"agree": 4, "disagree": 0}, "on_each_pair's_order": {"agree": 3, "disagree": 0, "too_close_to_tell": 3}, "mean_difference": 0.085, "mean_absolute_difference_as_percent_of_the_mean_size": 5.2, "mean_absolute_difference_in_changes_between_members_as_percent_of_their_mean_size": 12.1}, "RPBE against r²SCAN+rVV10": {"on_each_member's_sign": {"agree": 5, "disagree": 0}, "on_each_pair's_order": {"agree": 2, "disagree": 0, "too_close_to_tell": 8}, "mean_difference": -0.53, "mean_absolute_difference_as_percent_of_the_mean_size": 32.4, "mean_absolute_difference_in_changes_between_members_as_percent_of_their_mean_size": 65.4}}}]}